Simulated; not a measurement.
{"formula": "MgZn3Se4", "space_group": "P-43m", "property": "effective masses", "method": {"name": "r²SCAN without spin–orbit coupling or phonons, as the bare bands' conductivity masses, averaged over each edge's carriers at 300 K", "program": "The DFT code and BoltzTraP2 26.3.1", "known_error": "In our tests against HSE06 with spin–orbit coupling, r²SCAN's mean masses were 8% off for the electrons of 12 semiconductors and 13% off for the holes of nine, which were mostly too light."}, "notes": ["The distance to the next band is the least at one k-point, among the states within 0.1 eV of the edge.", "Spin–orbit coupling splits a degenerate valence top, and in our tests on nine cubic crystals made the holes' density-of-states mass 1.8 times lighter.", "The remaining notes are on the crystal's structure and ground state.", "The gap in r²SCAN is typically 20 to 30% too narrow, by our tests."], "values": {"electron_mass_mₑ": 0.16, "electron_density_of_states_mass_mₑ": 0.15, "effective_density_of_conduction_states_at_300_K_per_cm3": 1.5e+18, "conduction_bottom_at": "Γ", "distance_to_the_next_conduction_band_eV": 1.26, "hole_mass_mₑ": 0.8, "hole_density_of_states_mass_mₑ": 2.4, "effective_density_of_valence_states_at_300_K_per_cm3": 9.3e+19, "valence_top_at": "Γ", "distance_to_the_next_valence_band_eV": 0.0}, "structure": {"cell": {"a": 5.738}, "sites": [["Mg", "1a", 0, 0, 0], ["Zn", "3c", 0, 0.5, 0.5], ["Se", "4e", 0.2562, 0.2562, 0.2562]], "relaxed_in": "r²SCAN", "starting_structure": "an ordered model of a disordered alloy, made by putting other elements into a structure from the Materials Project or the Crystallography Open Database and relaxing it with the learned potential PET-OMat"}, "ground_state": {"method": "r²SCAN", "program": "dft", "energy_above_hull_meV_per_atom": 14, "magnetic_order": "none"}, "notes_on_the_results": {"notes": ["Three bands meet at the valence top."]}, "run_times": {"this_property": ["r²SCAN single point with band energies, 6 runs (8 atoms, 54 k-points): from 6 s (bands at 20 k-points) to 29 s (bands at 320 k-points) on 4 vCPUs, summing to 1.9 min.", "BoltzTraP2, band interpolation and Boltzmann transport (8 atoms, 4 bands, 340 irreducible k-points): 11 s on 4 vCPUs (Intel Xeon).", "Together these used 8.3 vCPU-minutes."]}}